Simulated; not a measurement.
{"formula": "Ca5Pt3", "space_group": "I4/mcm", "property": "plasma frequency and Fermi velocity", "method": {"name": "r²SCAN", "program": "The DFT code and BoltzTraP2 26.3.1", "known_error": "In our tests on 28 metals, its plasma frequencies missed the measured ones by 13% in the median and were mostly too high, most of all in the magnets Fe and FeSn, at 1.7 and 2.6 times the measured."}, "notes": ["BoltzTraP2 interpolated the bands from 383 irreducible k-points. The sums over the Fermi surface are at 300 K, without spin–orbit coupling. The plasma frequency is Drude's, unscreened. All electrons are taken to have one mean free path λ, which isn't calculated. Correlations that make electrons heavier are left out."], "caution": "The crystal's structure or ground state is in some doubt; see the notes after the results.", "values": {"plasma_frequency_eV": 2.67, "rms_fermi_velocity_1e5_m_per_s": 4.75, "resistivity_times_mean_free_path_1e-16_ohm_m2": 34.4, "lowest_plasma_frequency_eV": 2.52, "highest_plasma_frequency_eV": 2.93, "resistivity_times_mean_free_path_along_best_axis_1e-16_ohm_m2": 27.8, "resistivity_times_mean_free_path_along_worst_axis_1e-16_ohm_m2": 38.9}, "structure": {"cell": {"a": 11.405, "c": 5.957}, "sites": [["Ca", "4b", 0, 0.5, 0.25], ["Ca", "16k", 0.0833, 0.2107, 0], ["Pt", "4a", 0, 0, 0.25], ["Pt", "8h", 0.1553, 0.6553, 0]], "relaxed_in": "r²SCAN", "starting_structure": "a calculated one from the Materials Project"}, "ground_state": {"method": "r²SCAN", "program": "dft", "energy_above_hull_meV_per_atom": 33, "magnetic_order": "none"}, "notes_on_the_results": {"notes": ["The plasma frequency is 2.52 eV in the ab plane and 2.93 along c, with a root mean square of 2.67.", "The resistivity times λ is 38.9 × 10⁻¹⁶ Ω m² in the ab plane and 27.8 along c, with a harmonic mean of 34.4.", "The remaining notes are on the crystal's structure and ground state.", "Another structure of this formula, one built by analogy with a form of Ca₅Zn₃, in space group I4/mcm too but with its atoms arranged differently, lies 26 meV per atom below the crystal."]}, "run_times": {"this_property": ["r²SCAN single point with band energies, 7 runs (16 atoms, 160 k-points): from 12 s (bands at 29 k-points) to 36 s (bands at 383 k-points) on 16 vCPUs (AMD EPYC), summing to 3.2 min.", "BoltzTraP2, band interpolation and Boltzmann transport, 4 runs (16 atoms, 7 bands): from 2 s (150 irreducible k-points) to 3 s (383 irreducible k-points) on 4 vCPUs (AMD EPYC), summing to 11 s.", "Together these used 52 vCPU-minutes."]}}